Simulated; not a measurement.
{"formula": "In2CrF8", "space_group": "C2/m", "property": "dielectric response", "method": {"name": "r²SCAN+U (U = 1 eV on Cr) finite displacements for the vibrations and the Born charges, by forces and Berry phases, and HSE06 perturbation theory for the electronic permittivity, at 0 K, in its magnetic order", "program": "dft", "known_error": "In our tests of this method on magnetic insulators in which HSE06 gave a value, most of them with a U, the electronic permittivity was typically 5% from the measured one (12 crystals, whose mean errors reached 10%), and the static one typically 7% (15, many measured at room temperature, whose mean errors reached 21%)."}, "notes": ["Perturbation theory here doesn't take r²SCAN with spin, so the electronic permittivity is HSE06's, on the same structure.", "The indices and the reflectance, at normal incidence, hold well below the gap and above the vibrations, and the polarisability is by Clausius and Mossotti's relation. A single permittivity is a mean over directions, and the single index and the reflectance follow from the mean electronic permittivity. The principal indices are listed lowest first, and the birefringence is their spread.", "Tensors have x along a and y in the plane of a and b, and a Born tensor is that of the atom at its site's listed position, with a row for each direction of the field. An element's sites are numbered in the structure's order.", "The listed frequencies are harmonic, at Γ and transverse, with each degenerate set given once. Stability away from Γ wasn't calculated.", "The remaining notes are on the crystal's structure and ground state.", "In our tests on five chlorides and bromides, the gap in r²SCAN with a U was up to 1.5 eV too narrow. We have tested no fluoride, whose gap may be several eV too narrow.", "r²SCAN+U can choose the wrong magnetic order, or give one to a crystal that really has none."], "caution": "Some of these results are doubtful; see the notes after them.", "structure": {"cell": {"a": 8.824, "b": 6.643, "c": 5.141, "beta": 102.92}, "sites": [["In", "4i", 0.3194, 0, 0.5637], ["Cr", "2a", 0, 0, 0], ["F", "4i", 0.1652, 0, 0.8078], ["F", "4i", 0.4383, 0, 0.2517], ["F", "8j", 0.1459, 0.1924, 0.3046]], "relaxed_in": "r²SCAN+U (U = 1 eV on Cr)", "starting_structure": "a calculated one from the Alexandria database"}, "values": {"static_permittivity": 6.19, "electronic_permittivity": 2.32, "ionic_permittivity": 3.87, "refractive_index": 1.52, "principal_refractive_indices": [1.498, 1.529, 1.541], "birefringence": 0.043, "reflectance_below_the_gap": 0.043, "electronic_polarisability_Å3_per_formula_unit": 10.7, "static_permittivity_tensor": [[5.5, 0, 0.38], [0, 7.86, 0], [0.38, 0, 5.2]], "electronic_permittivity_tensor": [[2.37, 0, -0.01], [0, 2.34, 0], [-0.01, 0, 2.24]], "born_charges_e": [{"site": "In", "mean": 3.27, "tensor": [[3.48, 0, -0.12], [0, 3.46, 0], [-0.11, 0, 2.86]]}, {"site": "Cr", "mean": 2.36, "tensor": [[2.71, 0, -0.14], [0, 1.87, 0], [-0.2, 0, 2.51]]}, {"site": "F1", "mean": -1.12, "tensor": [[-1.64, 0, 0.63], [0, -0.63, 0], [0.66, 0, -1.07]]}, {"site": "F2", "mean": -1.05, "tensor": [[-1.41, 0, 0.11], [0, -0.75, 0], [0.13, 0, -0.99]]}, {"site": "F3", "mean": -1.14, "tensor": [[-0.89, 0.06, -0.27], [0.03, -1.5, -0.19], [-0.29, -0.11, -1.02]]}], "infrared_active_frequencies_cm-1": [85, 151, 159, 172, 208, 231, 241, 276, 288, 306, 336, 365, 376, 474, 589], "permittivity_that_each_adds": [0.0, 0.98, 0.37, 0.35, 0.44, 0.0, 0.1, 0.23, 0.07, 0.18, 0.3, 0.43, 0.11, 0.11, 0.18], "other_optical_frequencies_cm-1": [69, 80, 114, 123, 190, 207, 216, 226, 296, 306, 362, 411, 428, 455, 595], "highest_polar_longitudinal_frequency_cm-1": 675}, "ground_state": {"method": "r²SCAN+U", "program": "dft", "energy_above_hull_meV_per_atom": 61, "magnetic_order": "ferromagnetic", "kind_of_order_is_decided_in_this_method": false}, "notes_on_the_results": {"notes": ["Of the 3.87 that the ions add to the mean permittivity, 0.98 comes from the vibration at 151 cm⁻¹ (kinetic energy 55% Cr and 45% F), 0.44 from that at 208 cm⁻¹ (81% F and 18% In) and 0.43 from that at 365 cm⁻¹ (88% F and 12% In). The polar vibrations' mean frequency, weighted by what each adds and taken over inverse squares, is 202 cm⁻¹.", "The lowest optical vibration's kinetic energy is 96% F, and the highest one's 96% F.", "Where the gap without exact exchange is narrow or closed, as it is here, HSE06's electronic permittivity can be far off.", "The structure's symmetry forbids piezoelectricity.", "For comparison, the crystal was relaxed again and calculated wholly in PBEsol, with a U of 2.8 eV on Cr. Its volume there is 0.9% larger. Its gap on the k-mesh is then 0.54 eV. That gives a mean electronic permittivity of 2.67 and a static one of 6.89, with the lowest vibration at 72 cm⁻¹. That relaxation, and any run in PBEsol with phonons or Berry phases, count in this record's times, but not in its values.", "The remaining notes are on the crystal's structure and ground state.", "The magnetic order is undecided, since the lowest states are too close to rank with confidence.", "The gap depends on the order: in r²SCAN+U and on the same k-points, another state, with opposed spins and no net moment, has a gap that is 0.17 eV wider."]}, "run_times": {"this_property": ["r²SCAN+U finite-difference Γ-point phonons with their ground state (11 atoms, 288 k-points, spin-polarised): 7.5 min on 16 vCPUs (Intel Xeon).", "r²SCAN+U single point with Berry-phase polarisation, 21 runs (11 atoms, 392 k-points, spin-polarised): 18 to 60 s each on 16 vCPUs (Intel Xeon), summing to 14 min.", "HSE06 single point (11 atoms, 60 k-points, spin-polarised): 2.3 min on 16 vCPUs (Intel Xeon).", "HSE06 DFPT permittivity and Born charges with their ground state (11 atoms, 60 k-points, further k-points of its own for the field's response, spin-polarised): 9.4 min on 32 vCPUs (Intel Xeon).", "PBEsol+U single point, 6 runs (11 atoms, spin-polarised): from 6 s (64 k-points) to 27 s (288 k-points) on 4 vCPUs (Intel Xeon), summing to 83 s.", "PBEsol+U search for the lowest filling of the orbitals, 2 runs (11 atoms, 18 k-points, spin-polarised, light settings): 6 to 7 s each on 4 vCPUs (Intel Xeon).", "PBEsol+U relaxation (11 atoms, 144 k-points, spin-polarised, 6 steps): 13 s on 16 vCPUs (Intel Xeon).", "PBEsol+U single point with band energies, 2 runs (11 atoms, 288 k-points, spin-polarised): 11 s (bands at 18 k-points) and 25 s (bands at 245 k-points) on 16 vCPUs (Intel Xeon).", "PBEsol+U DFPT Γ-point phonons, permittivity and Born charges with their ground state (11 atoms, 180 k-points, further k-points of its own for the field's response, spin-polarised): 1.9 min on 16 vCPUs (Intel Xeon).", "Together these used 12 vCPU-hours."]}}